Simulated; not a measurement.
{"formula": "Rb2PbCuF6", "space_group": "I4/m", "property": "magnetic ground state among collinear orders", "method": {"name": "r²SCAN+U (U = 3 eV on Cu)", "program": "dft", "known_error": "It can choose the wrong order, or give one to a crystal that really has none, and on three antiferromagnets of divalent Cu in our tests, r²SCAN with a U made the strongest coupling 1.3 to 1.9 times the measured one. Its competing phases and elements may have used any of our builds. Put on one zero, their energies agreed within 0.13 meV per atom in nine of ten, but about one magnetic run in fifty ended in another state."}, "notes": ["The moments are spins alone, and a site's is that within a sphere whose radius is about 0.4 of its atom's shortest bond.", "A label such as F2 counts that element's sites, in the structure's order.", "The values with spin–orbit coupling rest on a further run, with no atom moved and the spins started along c. All the others leave it out.", "In our tests on five chlorides and bromides, the gap in r²SCAN with a U was up to 1.5 eV too narrow. We have tested no fluoride, whose gap may be several eV too narrow.", "Where Cu is beyond divalent, the gap and the moments can be false: r²SCAN with a U gave both to LaCuO₃, whose films are paramagnetic metals (Wang et al., arXiv:2504.07369, 2025)."], "caution": "Some of these results are doubtful; see the notes after them.", "structure": {"cell": {"a": 6.052, "c": 9.392}, "sites": [["Rb", "4d", 0, 0.5, 0.25], ["Pb", "2a", 0, 0, 0], ["Cu", "2b", 0, 0, 0.5], ["F", "4e", 0, 0, 0.2549], ["F", "8h", 0.2315, 0.3275, 0]], "relaxed_in": "r²SCAN+U (U = 3 eV on Cu)", "starting_structure": "a calculated one from the Open Quantum Materials Database"}, "values": {"magnetic_order": "antiferromagnetic", "kind_of_order_is_decided_in_this_method": true, "net_moment_μB_per_formula_unit": 0.0, "site_moments_μB": {"Cu": [0.8, -0.8], "F2": [0.04, -0.04]}, "with_spin_orbit": {"sizes_of_spin_moments_μB": {"Cu": 0.79}}, "without_it_on_the_same_k_points": {"sizes_of_spin_moments_μB": {"Cu": 0.8}}, "list_of_orders": [{"order": "the ground state's order (spins opposed in half of the Cu–Cu pairs at 6.05 Å and half at 6.35 Å)", "energy_meV_per_magnetic_atom": -3.5}, {"order": "spins opposed in all of the Cu–Cu pairs at 6.05 Å and half at 6.35 Å", "energy_meV_per_magnetic_atom": -1.9}, {"order": "parallel spins", "energy_meV_per_magnetic_atom": 0}, {"order": "spins opposed in none of the Cu–Cu pairs at 6.05 Å and all at 6.35 Å", "energy_meV_per_magnetic_atom": 0.1}]}, "ground_state": {"method": "r²SCAN+U", "program": "dft", "energy_above_hull_meV_per_atom": 37}, "notes_on_the_results": {"notes": ["By their coarse meshes of k-points, the list's energies can be several meV off.", "Spins are opposed in half of the Cu–Cu pairs at 6.05 Å and in half at 6.35 Å. The spins form alternating (101) layers, 5.1 Å apart. With its spins parallel, the net moment is 1.00 μB per formula unit, which counts the spin outside the spheres too.", "This is the lowest state found from five collinear starts. The list's distances and energies, per Cu, are from rougher runs with fewer k-points, on the structure relaxed from parallel spins. With the full k-points, and relaxed only where that promised a gain, this state lies 3.5 meV per Cu below parallel spins. Relaxing this order promised next to no gain, so its structure is the one to which the parallel start relaxed. The list leaves out the state without moments, which lies at +879.", "The electrons with a U may settle in several states, and this is the lowest that a search found in this cell."]}}